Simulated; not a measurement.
{"property": "capture of carriers at a defect's level", "host": "bixbyite In₂O₃", "formula": "In2O3", "space_group": "Ia-3", "defect": "Os on a site of In", "symbol": "Os_In", "level": "(+2/+1)", "lies_on": "site 1 of In's 2 kinds (6 O at a mean 2.18 Å in the crystal)", "series": ["Capture at the levels of Os_In in bixbyite In₂O₃", "Capture at the (+2/+1) level of Os_In in bixbyite In₂O₃, alone and with a neighbouring defect", "Capture at the (+2/+1) level of defects on a site of In in bixbyite In₂O₃", "Capture at the (+2/+1) level of Os on a cation's site, in several hosts"], "method": "Every value is calculated by DFT, and not measured, in our plane-wave PAW DFT code. Each is under its method's name: the screened hybrid HSE06; DD-r²SCAN, which is r²SCAN with a share of 1/ε∞ = 0.232 of unscreened exact exchange; the middle-range hybrid HISS; or plain r²SCAN, whose gap is too narrow. The cell has 160 sites, on r²SCAN's lattice, with one mean-value k-point and smooth cutoffs centred on 510 eV (HSE06 and HISS) and 540 eV (DD-r²SCAN and r²SCAN). Each charge's start came from a search of many sites, shapes and spins in r²SCAN and HSE06. HSE06 relaxed those starts. To find two states that a downhill path joins, one charge's structure is then given the other charge and relaxed. Each method relaxed both states at those spins, and followed each along the line through the minima, with closed shells kept unpolarised. Lower electronic states were searched for at both minima's structures, and not at the other points. The points take a looser SCF tolerance than the default, which moved a test's energy by under 0.2 meV. Where the carrier leaves its orbital on the defect, the difference of the two curves is extended as a straight line. Levels have Kumagai and Oba's correction (Phys. Rev. B 89, 195205), and count from that method's own band edges. The ions beyond the cell are added, as a second vibration that a point charge displaces, to the relaxation energies, Huang–Rhys factors, light, barriers and cross-sections. Cross-sections follow Alkauskas, Yan and Van de Walle (Phys. Rev. B 90, 075202), on each method's anharmonic curves. All take HSE06's electron–phonon coupling with the bands within 26 meV of the edge, uncorrected for the cell's charge, and a point charge's Sommerfeld factor at HSE06's harmonic mean mass. That analysis is by our own code. There is no spin–orbit coupling, dispersion term, vibrational entropy or narrowing of the gap by vibrations.", "lab_check": {"result": "This kind missed most of the marks that were set before it was compared with measurements. Only its levels passed. The figures are HSE06's, mostly for Si, Ge and GaN, and no gate oxide or silicon nitride was checked.", "levels": "Passed in HSE06 and DD-r²SCAN, and missed in the other two. 55 of 57 were found, and missed by 0.13 eV on average (10% of the gap), and by up to 0.67. DD-r²SCAN's missed by 0.13, HISS's by 0.18 and r²SCAN's by 0.28. Differences within a host missed by 0.14 eV, which is 90% of their mean size, though those over 0.2 eV had the right sign in 93% of pairs. The only three in oxides (Ga₂O₃ and ZnO) were all about 0.4 eV too shallow (34 to 71% of their depth). HSE06's gaps of GaN and AlN are 8% too narrow, and the other hybrids' 5 to 16% too wide. Oxides' gaps may be further off.", "relaxation_energies": "Missed. 20 were too large by 0.17 eV on average (53% of the measured mean), as an offset and not a factor, and the other hybrids' were larger still. In GaN about 0.07 eV of that comes from how the measured ones are defined. Changes within a host were good to 28%, and those over 0.1 eV had the right sign in 96% of pairs. Ten phonon energies were 37% too low, largely as they leave out the ions beyond the cell.", "light": "Missed. All 16 energies were too low, by 0.45 eV on average (17%; DD-r²SCAN's missed by 12% and HISS's by 11%) and by up to 1.3 in ZnO, though changes over 0.2 eV within a host all had the right sign. Ten widths in GaN were within 11% on average, but their order was unreliable.", "cross_sections": "Missed badly. 30 of 44 got a value. The 16 that release under three times their relaxation energy were off by a median factor of 10, and by up to 10⁵. The other 14 were off by a median factor of about 6,000, and by up to 10¹⁰ or more, nearly all too low, as were all 7 at attractive centres.", "barriers": "Missed. The cross-sections' own had a value for only 11, which missed by 0.02 eV on average, or as much as their size. Of the 16 classical barriers on the curves, 8 were under 0.1 eV, and the rest were 0.12 to 2.3 eV. So a high barrier or a small cross-section here doesn't show that the real capture is slow."}, "known_error": "A random sample, of 69 levels of 25 defects, was repeated in HSE06 in a cell about twice as large, at one k-point. In gaps over 2 eV the levels moved by 0.3% of the gap on average, the relaxation energies by 1.5% of their mean and the barriers by 5% of theirs. In narrower gaps those were 1.3%, 7% and 27%, the last mostly in a few cases. Cross-sections typically moved under twofold, but at worst by over 10⁵ (in Ge). By the later, fuller set of those repeats, about one in nine distances between the minima, and one in seven Huang–Rhys factors, moved by 10% or more. Searching 26 crossings in all coordinates changed their barriers by about 20% of their mean, and lowered 5 by over 0.1 eV. In a small cell, VASP's HSE06 repeated 172 sums of the two relaxation energies to 0.3% of their mean in the wider gaps, and to 0.5% in the narrower. In one more it ended in another electronic state, and was 55% higher. A barrier that rests on an extended curve is rough. Searching 47 defects again, with three times the random moves, found a state that was over 0.1 eV lower at 5 of their 154 stable charges (3%), all in oxides.", "definitions": "Q is the mass-weighted distance along the straight line from the higher charge's minimum (x = 0) to the lower's (x = 1). A charge's relaxation energy is its energy at the other's structure above its own minimum. Its phonon energy is from the cell's curvature along Q about that minimum, and its Huang–Rhys factor counts the phonons in its relaxation. A barrier on the curves is the least classical energy at which the two states meet, with the carrier at its band's edge. Tunnelling or a crossing off the line can make a real activation energy far lower, and a repulsive centre's field adds to it. Marcus's is (released − λ)²/4λ, for the mean relaxation energy λ, where the two are within twofold. A capture is inverted if it releases more than the final charge's relaxation energy. Light's energies are vertical ones, between the level and that band's edge. They're given where they lie in the gap and both charges keep the carrier on the defect, and don't show that it glows. A width is at half height, for a Gaussian. It takes one vibration along the line for all those in the cell, and so is narrower than they would give wherever soft and stiff ones both take part. A cross-section is for direct capture by many phonons alone, into one final structure, and is the coefficient over √(3kT/m), with the density-of-states mass. It leaves out capture through excited or hydrogen-like states, other vibrations, Auger capture and light, so a real one can be far larger. The carrier is taken to be in its band, though many oxides trap holes by themselves. A host's atom between the sites, with an empty site beside it, has sometimes just swung aside by about 1 Å, with its bonds whole. A small v is a vacancy.", "notes_with_values_in_HSE06_unless_they_name_another_method": ["In this host HSE06 traps a hole with no defect, about 0.12 eV from its band's edge. So a defect binds one only by as much as its level is deeper than that."], "band_gap_eV": {"HSE06": 2.6, "DD-r²SCAN": 3.52, "HISS": 3.55, "r²SCAN": 1.67}, "level_above_valence_band_eV": {"HSE06": 2.13, "DD-r²SCAN": 2.59, "HISS": 2.49, "r²SCAN": 1.57}, "distance_between_the_minima_u½Å": {"HSE06": 1.55, "DD-r²SCAN": 1.57, "HISS": 1.61, "r²SCAN": 1.41}, "longest_move_of_an_atom_Å": {"HSE06": 0.1, "DD-r²SCAN": 0.1, "HISS": 0.11, "r²SCAN": 0.09}, "part_of_each_relaxation_energy_from_ions_beyond_the_cell_eV": 0.22, "states": [{"charge": 2, "net_spin_μB": 3, "structure_in_HSE06": "One Os lies on a 6-fold site of In, with 6 O at 1.97 Å.", "relaxation_energy_eV": {"HSE06": 0.77, "DD-r²SCAN": 0.81, "HISS": 0.88, "r²SCAN": 0.65}, "phonon_energy_meV": {"HSE06": 44, "DD-r²SCAN": 46, "HISS": 47, "r²SCAN": 43}, "Huang_Rhys_factor": {"HSE06": 15.0, "DD-r²SCAN": 16.0, "HISS": 17.0, "r²SCAN": 13.0}}, {"charge": 1, "net_spin_μB": 2, "structure_in_HSE06": "One Os lies on a 6-fold site of In, with 6 O at 1.99 to 2.05 Å.", "relaxation_is_a_rough_one_from_an_extended_curve_in": "r²SCAN", "relaxation_energy_eV": {"HSE06": 0.73, "DD-r²SCAN": 0.78, "HISS": 0.85, "r²SCAN": 0.57}, "phonon_energy_meV": {"HSE06": 43, "DD-r²SCAN": 44, "HISS": 45, "r²SCAN": 40}, "Huang_Rhys_factor": {"HSE06": 15.0, "DD-r²SCAN": 16.0, "HISS": 17.0, "r²SCAN": 12.0}}], "electron_capture": {"reaction": "Os_In(+2) + e⁻ → Os_In(+1)", "centre": "attractive", "energy_released_eV": {"HSE06": 0.47, "DD-r²SCAN": 0.93, "HISS": 1.06, "r²SCAN": 0.1}, "barrier_rests_on_an_extended_curve_in": "DD-r²SCAN and r²SCAN", "barrier_on_the_curves_eV": {"HSE06": 0.02, "DD-r²SCAN": 0.01, "HISS": 0.01}, "Marcus's_barrier_eV": {"HSE06": 0.03, "DD-r²SCAN": 0.01, "HISS": 0.01, "r²SCAN": 0.11}, "emitted_light_eV": {"DD-r²SCAN": 0.15, "HISS": 0.2}, "absorbed_light_that_frees_the_carrier_eV": {"HSE06": 1.24, "DD-r²SCAN": 1.74, "HISS": 1.93, "r²SCAN": 0.75}, "doubts_on_the_cross_section": "With the coupling at Os_In(+2) instead, HSE06 gives 5.8e-15 cm². A value over 2.0e-13 cm² passes what s-wave scattering allows at 300 K, so it only shows that the capture is very fast.", "direct_multiphonon_cross_section_at_300_K_cm²": {"HSE06": 8.7e-14, "DD-r²SCAN": 2.1e-13, "HISS": 1.9e-13, "r²SCAN": 3.4e-15}, "its_range_among_the_hybrids_in_decades": 0.4, "in_HSE06": {"coupling_eV_per_u½Å": 0.067, "coupling_taken_at": "Os_In(+1)", "Sommerfeld_factor_at_300_K": 14.0, "coefficient_at_300_K_cm³_per_s": 2.2e-06, "cross_section_cm²": {"150 K": 1.7e-13, "450 K": 5.9e-14}, "its_activation_energy_near_300_K_eV": -0.02}}, "hole_capture": {"reaction": "Os_In(+1) + h⁺ → Os_In(+2)", "centre": "repulsive", "energy_released_eV": {"HSE06": 2.13, "DD-r²SCAN": 2.59, "HISS": 2.49, "r²SCAN": 1.57}, "Marcus's_barrier_eV": {"HSE06": 0.65, "DD-r²SCAN": 1.01, "HISS": 0.77, "r²SCAN": 0.38}, "emitted_light_eV": {"HSE06": 1.37, "DD-r²SCAN": 1.78, "HISS": 1.61, "r²SCAN": 0.92}, "its_width_at_0_K_eV": {"HSE06": 0.46, "DD-r²SCAN": 0.48, "HISS": 0.5, "r²SCAN": 0.43}, "absorbed_light_that_frees_the_carrier_eV": {"DD-r²SCAN": 3.37, "HISS": 3.34}, "doubts_on_the_cross_section": "A point charge overstates the repulsion of so heavy or weakly screened a carrier.", "direct_multiphonon_cross_section_at_300_K_cm²": {"HSE06": "under 1e-24", "DD-r²SCAN": "under 1e-24", "HISS": "under 1e-24", "r²SCAN": 1.9e-24}, "in_HSE06": {"coupling_eV_per_u½Å": 0.0062, "coupling_taken_at": "Os_In(+2)", "Sommerfeld_factor_at_300_K": 3.1e-06}}, "agreement_between_methods": {"the_level_lies": {"in the gap's upper half": "HSE06, DD-r²SCAN, HISS and r²SCAN"}, "the_lower_barrier_on_the_curves_is": {"the electron's": "HSE06, DD-r²SCAN, HISS and r²SCAN"}, "the_electron's_capture_is": {"not inverted": "HSE06 and r²SCAN", "inverted": "DD-r²SCAN and HISS"}, "the_hole's_capture_is": {"inverted": "HSE06, DD-r²SCAN, HISS and r²SCAN"}, "range_of_λ_among_the_hybrids_as_percent_of_its_mean": 15}, "atoms_in_HSE06": {"orbital_that_takes_the_carrier": "By Löwdin's projections at x = 0.5 and one k-point, which can make like atoms differ, it has 71% on Os1 (mostly d), and 1% on the half of the atoms that is furthest from the defect.", "bonds_and_near_distances_that_change_most_Å_from_+2_to_+1": ["In2–O3 2.331 → 2.242", "In1–O6 2.330 → 2.242", "O4–Os1 1.975 → 2.055", "O2–Os1 1.974 → 2.054", "O3–Os1 1.974 → 2.052", "O6–Os1 1.975 → 2.052"], "columns": "atom | place at x = 0, in Å from the defect's middle | move to x = 1, in Å | moments at x = 0 and 1, in μB | Bader charges likewise", "nearest_atoms": ["Os1 | 0.00 0.00 0.00 | 0.00 0.00 0.00 | 2.13 1.55 | 2.45 2.09", "O1 | -1.25 0.81 -1.29 | 0.00 0.03 -0.01 | 0.10 0.09 | -1.22 -1.24", "O2 | 0.81 -1.29 -1.25 | 0.09 -0.02 -0.05 | 0.10 0.02 | -1.22 -1.24", "O3 | 1.29 1.25 -0.81 | 0.05 0.01 -0.08 | 0.10 0.03 | -1.22 -1.24", "O4 | -0.81 1.29 1.25 | -0.09 0.02 0.05 | 0.10 0.02 | -1.22 -1.24", "O5 | 1.25 -0.81 1.29 | 0.00 -0.03 0.01 | 0.10 0.09 | -1.22 -1.24", "O6 | -1.29 -1.25 0.81 | -0.05 -0.01 0.08 | 0.10 0.03 | -1.22 -1.24", "In1 | -2.20 -0.01 2.56 | 0.00 -0.01 -0.01 | 0.02 0.00 | 1.97 1.96", "In2 | 2.20 0.01 -2.56 | 0.00 0.01 0.02 | 0.02 0.00 | 1.97 1.96"]}, "curves_in_HSE06": {"columns": "x | Q in u½Å | the cell's energy in eV above its own minimum, of Os_In(+2) | of Os_In(+1). Brackets mark a point that the curve leaves out, as one charge's electrons are changing their state there or before it, and a dash one that wasn't obtained.", "points": ["-2.06 | -3.19 | 2.609 | –", "-1.53 | -2.37 | 1.409 | –", "-1.02 | -1.58 | 0.608 | –", "-0.50 | -0.78 | 0.145 | (0.803)", "0.00 | 0.00 | 0.000 | 0.504", "0.25 | 0.39 | 0.035 | 0.288", "0.50 | 0.78 | 0.139 | 0.130", "0.75 | 1.16 | 0.309 | 0.033", "1.00 | 1.55 | 0.544 | 0.000", "1.52 | 2.35 | 1.230 | 0.142", "2.06 | 3.20 | 2.235 | 0.600", "2.62 | 4.07 | 3.553 | 1.399", "3.21 | 4.98 | (4.948) | 2.599"]}, "host_crystal": {"primitive_cell_Å": ["5.0785 5.0785 5.0785", "5.0785 -5.0785 -5.0785", "-5.0785 5.0785 -5.0785"], "supercell_matrix": [[-1, 1, 0], [-1, -1, -2], [-1, -2, -1]], "nearest_image_Å": 14.4, "means_over_directions_in_r²SCAN": {"optical_permittivity": 4.31, "static_permittivity": 10.5, "mean_longitudinal_optical_phonon_meV": 70}, "masses_of_one_band_and_valley_in_HSE06": {"electron": {"density_of_states": 0.22, "harmonic_mean": 0.22}, "hole": {"density_of_states": 5.0, "harmonic_mean": 4.4}}}, "run_times": ["HSE06 relaxation and search for lower electronic states in our DFT code, 3 runs (160 atoms): 26 to 68 s each on one H100.", "HSE06 in our DFT code: both charges' relaxations, the points of both curves, and the searches for lower electronic states (160 atoms): 339 s on one H100.", "HSE06 relaxation of the perfect supercell, and band edges in the primitive cell, in our DFT code (160 atoms): 18 s on one H200.", "HSE06 electron–phonon couplings with the band edges in our DFT code (160 atoms): 318 s on one H100.", "DD-r²SCAN in our DFT code: both charges' relaxations, the points of both curves, and the searches for lower electronic states (160 atoms): 400 s on one H100.", "DD-r²SCAN relaxation of the perfect supercell, and band edges in the primitive cell, in our DFT code (160 atoms): 17 s on one H100.", "HISS in our DFT code: both charges' relaxations, the points of both curves, and the searches for lower electronic states (160 atoms): 397 s on one H100.", "HISS relaxation of the perfect supercell, and band edges in the primitive cell, in our DFT code (160 atoms): 38 s on one H200.", "r²SCAN in our DFT code: both charges' relaxations, the points of both curves, and the searches for lower electronic states (160 atoms): 1,557 s on 32 vCPUs (AMD EPYC 9755).", "r²SCAN relaxation of the perfect supercell, and band edges in the primitive cell, in our DFT code (160 atoms): 28 s on 32 vCPUs (AMD EPYC)."]}